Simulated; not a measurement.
{"material": "amorphous SiO₂/largely crystalline HfO₂ with an oxide layer of 75% Mo and 25% Ba", "family": "dipole layers between amorphous silica and largely crystalline hafnia", "design": {"dopant": "Mo", "codopant": "Ba", "share": 25}, "added_cations_1e14_per_cm2": {"Ba": 1.81, "Mo": 5.44}, "method": "Learned potentials made this structure. NEP89 quenched the two films, and PET-MAD relaxed them, and then, with every mass set to 25 u, melted the middle of the stack at 5000 K, held it at 3200 K for 4.5 ps, cooled it to 1400 K in 9 ps and then to 100 K, and relaxed it. r²SCAN at 500 eV (PAW, Γ point, dipole correction) then relaxed it for up to 12 steps, towards 0.12 eV/Å. Atoms tagged 0 stayed where the potentials put them, and those tagged 2 moved as one body. The undoped stacks' and crystalline oxides' values were calculated beforehand in the DFT code, with the same PAW files. A threshold shift is the vacuum step of a blank, which is the same stack with a layer of HfO₂, less this stack's.", "check_against_measurements": "This method missed its check: for six elements, differences between mean shifts were 0.32 V off, where 0.25 was allowed and predicting no change gives 0.44. That supports a large change's direction, and not its size. The other quantities are unchecked. No measured shift was compared for Ba. No measured shift was compared for Mo.", "limits": "There is no silicon channel, gate metal or fixed charge, and the layer was put at the interface by hand. The potentials have no explicit long-range electrostatics. PET-MAD's energies favour large dipoles more than r²SCAN's do, so it probably exaggerates differences between layers. The slab's free faces can set its gap. The melt's height is fixed by an assumed volume for each oxide, which the added thickness mostly repeats.", "note": "This is one small glass. Its step scatters from glass to glass by 0.6 to 1.2 V, depending on the layer, so only the mean of many is a prediction. A state's shares are as the DFT code divides it among the atoms, and another division would give other shares.", "zero_of_the_shifts": "The blank only adds HfO₂ to HfO₂, which should shift nothing, yet its vacuum step lies 0.26 ± 0.05 V from that of the stack with no layer, for an unknown cause. So the zero of these shifts is unsure by about that much, and those from the blank were mostly more negative than the measured ones.", "threshold_shift_of_all_cells_V": {"mean": -0.727, "standard_error": 0.089, "cells": 125, "mean_from_the_stack_with_no_layer": -0.458}, "r2SCAN": {"vacuum_step_hafnia_less_silica_eV": 0.129, "slab_gap_eV": 2.247, "highest_filled_state_shares": {"O": 0.95, "Si": 0.0, "Hf": 0.05, "Mo": 0.0, "Ba": 0.0}, "lowest_empty_state_shares": {"O": 0.37, "Si": 0.0, "Hf": 0.02, "Mo": 0.6, "Ba": 0.01}, "threshold_shift_V": -1.718, "largest_force_left_eV_per_angstrom": 0.094, "dopants": {"Ba": {"effective_coordination_number": 5.16, "oxygen_bond_angstrom": 2.7, "share_of_its_oxygens_on_Si": 0.36, "share_of_its_oxygens_on_Hf": 0.09}, "Mo": {"effective_coordination_number": 4.06, "oxygen_bond_angstrom": 1.792, "share_of_its_oxygens_on_Si": 0.12, "share_of_its_oxygens_on_Hf": 0.38}}, "Si_O_Si_bridges": 45, "oxygens_on_one_Si": 5, "O_O_bonds": 0}, "structure_from_the_learned_potentials": {"cell_angstrom": [10.5, 10.5, 31.0], "elements": "O Si O O Si O O O O O O O Si Si O O Si Si O O Si O O O O O O Si Si O Si Si O Si Si Si O Si O O O Si Si O O O O O Si Si O O Si Si O O O O O O Si O O O O Si O O O O Si O O O O Hf O O Hf O O O O O O O Hf O O O O O O Hf O O O O Hf O O O Hf Hf O O Hf Hf O O O O O O O O Hf O Hf O Hf Hf O Hf O Hf O Hf O Hf Hf O Hf O O Hf O Hf Hf O O Hf O Hf O O Mo O O Mo Mo O O O O O O Ba O Mo O Ba O O O O Mo O O O Mo O", "tags": "1110101000100111000001001001111110110001010111110001001000010100101100101222221122111122212121221122121111222111111212221222212121112121222112111111111111111111111111111111", "positions_angstrom": [[0.679, 3.806, 12.46], [2.113, 8.002, 12.255], [10.233, 1.807, 11.011], [10.174, 3.996, 5.478], [6.03, 1.787, 12.009], [6.128, 1.006, 5.955], [5.684, 1.76, 10.416], [4.032, 7.667, 8.579], [0.287, 7.834, 7.793], [8.171, 8.088, 8.143], [5.41, 0.491, 18.032], [9.475, 1.37, 5.869], [5.433, 10.312, 6.85], [3.186, 4.177, 9.769], [9.858, 8.53, 10.118], [9.041, 10.176, 11.969], [9.619, 8.668, 8.543], [2.504, 10.096, 7.111], [2.319, 4.42, 5.856], [2.261, 8.677, 6.309], [0.765, 8.012, 6.249], [6.901, 7.012, 10.215], [1.303, 0.606, 6.738], [10.314, 9.224, 5.638], [8.526, 7.568, 12.191], [5.412, 8.695, 6.532], [7.575, 3.194, 5.779], [2.926, 5.854, 14.286], [4.768, 9.435, 12.105], [3.991, 4.977, 10.781], [6.952, 7.156, 11.816], [8.798, 1.103, 11.211], [10.14, 4.236, 10.099], [4.936, 7.294, 7.275], [5.727, 4.633, 13.371], [0.566, 3.237, 11.012], [6.409, 2.52, 8.082], [6.594, 1.3, 9.143], [6.242, 6.45, 7.722], [1.98, 3.16, 10.116], [8.523, 5.543, 8.701], [9.633, 8.697, 11.7], [10.264, 0.127, 6.522], [8.056, 0.977, 9.768], [0.039, 5.753, 15.862], [3.341, 8.974, 12.812], [6.696, 5.697, 12.529], [5.915, 8.286, 12.348], [9.132, 2.937, 6.186], [0.816, 5.0, 6.11], [6.099, 10.469, 8.332], [2.362, 7.912, 10.642], [6.217, 2.586, 6.456], [9.75, 4.507, 8.575], [2.114, 6.588, 13.058], [9.269, 3.171, 7.79], [0.504, 5.069, 7.708], [4.152, 6.164, 6.398], [0.719, 6.55, 5.545], [4.438, 9.477, 10.514], [3.755, 4.588, 6.629], [4.327, 5.311, 13.718], [2.544, 9.824, 8.703], [3.454, 4.271, 8.192], [0.564, 8.523, 12.441], [7.463, 6.754, 8.714], [5.534, 3.17, 12.674], [7.68, 1.825, 12.184], [3.888, 0.28, 6.709], [4.923, 3.544, 6.13], [3.333, 8.708, 9.599], [9.679, 10.195, 7.985], [1.408, 7.928, 21.225], [2.768, 2.472, 23.502], [0.042, 2.464, 23.697], [4.172, 7.714, 23.993], [2.8, 0.715, 25.454], [8.052, 0.716, 25.454], [10.407, 4.227, 20.17], [4.637, 9.337, 15.889], [0.036, 5.96, 23.702], [8.046, 4.215, 25.468], [3.927, 0.802, 21.836], [6.442, 6.038, 19.834], [1.1, 5.915, 19.819], [3.925, 6.005, 19.884], [9.419, 4.211, 23.993], [2.796, 4.212, 25.463], [0.361, 0.709, 25.512], [10.386, 2.948, 15.464], [2.759, 5.958, 23.505], [9.436, 9.514, 19.992], [8.009, 5.958, 23.507], [7.778, 5.975, 21.408], [8.018, 2.474, 23.507], [0.042, 9.459, 23.694], [2.156, 2.859, 17.17], [3.877, 7.676, 21.876], [1.509, 2.463, 25.085], [8.048, 7.712, 25.458], [9.976, 7.846, 17.957], [5.607, 7.718, 25.522], [5.212, 7.703, 20.219], [10.338, 0.841, 20.257], [3.444, 1.802, 19.503], [9.159, 4.234, 21.854], [4.172, 4.215, 23.992], [6.76, 2.466, 25.09], [5.288, 9.463, 23.701], [6.663, 0.642, 21.634], [9.116, 0.736, 21.889], [9.108, 5.901, 19.88], [9.19, 7.664, 21.79], [3.921, 4.068, 21.598], [5.326, 7.884, 18.081], [0.357, 7.712, 25.517], [5.313, 4.396, 19.975], [5.612, 0.715, 25.515], [9.424, 7.71, 23.99], [5.605, 4.215, 25.521], [7.859, 9.449, 21.368], [4.178, 0.717, 23.989], [2.796, 7.711, 25.46], [6.756, 5.964, 25.093], [5.293, 2.467, 23.7], [7.655, 2.482, 21.412], [5.285, 5.966, 23.706], [2.57, 9.57, 21.386], [2.766, 9.462, 23.504], [2.514, 5.998, 21.301], [10.307, 7.55, 19.999], [1.649, 10.32, 19.521], [1.508, 9.459, 25.085], [4.871, 2.408, 15.724], [8.018, 9.462, 23.505], [2.515, 2.471, 21.394], [0.354, 4.21, 25.519], [9.429, 0.711, 23.987], [6.758, 9.463, 25.087], [4.018, 9.416, 20.018], [6.654, 7.751, 21.678], [1.504, 5.959, 25.089], [6.55, 9.432, 19.753], [5.251, 0.612, 20.156], [1.308, 0.746, 21.736], [1.385, 9.237, 15.359], [2.071, 1.18, 18.278], [6.594, 4.407, 14.746], [3.225, 7.07, 15.332], [0.907, 3.953, 16.425], [6.145, 3.34, 16.32], [7.89, 6.049, 16.861], [9.061, 7.988, 15.172], [7.503, 2.281, 16.518], [1.126, 2.518, 19.836], [0.026, 4.202, 17.931], [1.379, 4.224, 21.64], [9.451, 5.057, 13.548], [6.63, 4.276, 21.593], [5.794, 9.413, 17.33], [0.273, 1.069, 17.946], [9.473, 0.219, 15.877], [2.154, 4.694, 15.098], [9.063, 2.474, 19.961], [5.567, 4.083, 17.861], [5.349, 0.395, 12.584], [2.806, 8.673, 16.17], [2.358, 8.135, 17.7], [2.796, 0.182, 17.06], [6.092, 2.47, 19.991], [9.308, 6.943, 16.545], [7.429, 9.41, 16.765]]}, "structure_after_r2SCAN": {"cell_angstrom": [10.5, 10.5, 31.0], "elements": "O Si O O Si O O O O O O O Si Si O O Si Si O O Si O O O O O O Si Si O Si Si O Si Si Si O Si O O O Si Si O O O O O Si Si O O Si Si O O O O O O Si O O O O Si O O O O Si O O O O Hf O O Hf O O O O O O O Hf O O O O O O Hf O O O O Hf O O O Hf Hf O O Hf Hf O O O O O O O O Hf O Hf O Hf Hf O Hf O Hf O Hf O Hf Hf O Hf O O Hf O Hf Hf O O Hf O Hf O O Mo O O Mo Mo O O O O O O Ba O Mo O Ba O O O O Mo O O O Mo O", "tags": "1110101000100111000001001001111110110001010111110001001000010100101100101222221122111122212121221122121111222111111212221222212121112121222112111111111111111111111111111111", "positions_angstrom": [[0.673, 3.792, 12.464], [2.184, 8.102, 12.253], [10.268, 1.806, 10.958], [10.174, 3.996, 5.478], [6.088, 1.825, 11.998], [6.128, 1.006, 5.955], [5.706, 1.785, 10.412], [4.032, 7.667, 8.579], [0.287, 7.834, 7.793], [8.171, 8.088, 8.143], [5.892, 0.798, 17.913], [9.475, 1.37, 5.869], [5.433, 10.312, 6.85], [3.235, 4.15, 9.777], [9.881, 8.532, 10.112], [9.065, 10.198, 11.927], [9.619, 8.668, 8.543], [2.504, 10.096, 7.111], [2.319, 4.42, 5.856], [2.261, 8.677, 6.309], [0.765, 8.012, 6.249], [6.926, 7.052, 10.204], [1.303, 0.606, 6.738], [10.314, 9.224, 5.638], [8.588, 7.599, 12.193], [5.412, 8.695, 6.532], [7.575, 3.194, 5.779], [3.201, 6.124, 14.277], [4.847, 9.474, 12.067], [4.104, 4.919, 10.753], [7.027, 7.187, 11.802], [8.831, 1.118, 11.17], [10.161, 4.241, 10.09], [4.936, 7.294, 7.275], [5.849, 4.685, 13.317], [0.583, 3.244, 11.01], [6.409, 2.52, 8.082], [6.594, 1.3, 9.143], [6.242, 6.45, 7.722], [2.007, 3.172, 10.135], [8.523, 5.543, 8.701], [9.688, 8.727, 11.7], [10.264, 0.127, 6.522], [8.064, 0.974, 9.742], [0.301, 5.994, 15.673], [3.407, 9.094, 12.764], [6.837, 5.7, 12.452], [5.972, 8.304, 12.326], [9.132, 2.937, 6.186], [0.816, 5.0, 6.11], [6.099, 10.469, 8.332], [2.418, 7.946, 10.645], [6.217, 2.586, 6.456], [9.75, 4.507, 8.575], [2.254, 6.716, 13.078], [9.269, 3.171, 7.79], [0.504, 5.069, 7.708], [4.152, 6.164, 6.398], [0.719, 6.55, 5.545], [4.51, 9.5, 10.473], [3.755, 4.588, 6.629], [4.51, 5.474, 13.609], [2.544, 9.824, 8.703], [3.454, 4.271, 8.192], [0.635, 8.606, 12.409], [7.463, 6.754, 8.714], [5.605, 3.208, 12.67], [7.738, 1.873, 12.138], [3.888, 0.28, 6.709], [4.923, 3.544, 6.13], [3.372, 8.733, 9.598], [9.679, 10.195, 7.985], [1.824, 8.216, 21.079], [3.187, 2.76, 23.366], [0.461, 2.751, 23.561], [4.591, 8.001, 23.856], [3.219, 1.003, 25.317], [8.471, 1.003, 25.317], [10.823, 4.514, 20.061], [5.105, 9.599, 15.876], [0.455, 6.248, 23.565], [8.465, 4.502, 25.332], [4.348, 1.09, 21.691], [6.853, 6.29, 19.707], [1.518, 6.198, 19.691], [4.332, 6.276, 19.763], [9.838, 4.498, 23.856], [3.215, 4.5, 25.327], [0.78, 0.996, 25.376], [10.678, 3.209, 15.41], [3.178, 6.246, 23.369], [9.854, 9.794, 19.84], [8.428, 6.246, 23.371], [8.194, 6.257, 21.275], [8.438, 2.762, 23.371], [0.462, 9.746, 23.557], [2.472, 3.11, 17.058], [4.284, 7.964, 21.736], [1.929, 2.751, 24.948], [8.468, 7.999, 25.322], [10.373, 8.087, 17.793], [6.026, 8.006, 25.386], [5.618, 7.957, 20.081], [10.754, 1.119, 20.122], [3.867, 2.097, 19.365], [9.569, 4.52, 21.721], [4.591, 4.502, 23.856], [7.18, 2.754, 24.953], [5.708, 9.751, 23.564], [7.084, 0.895, 21.483], [9.528, 1.015, 21.746], [9.524, 6.188, 19.749], [9.61, 7.954, 21.644], [4.343, 4.344, 21.477], [5.742, 8.101, 17.974], [0.776, 7.999, 25.381], [5.721, 4.659, 19.884], [6.031, 1.002, 25.379], [9.843, 7.997, 23.853], [6.024, 4.502, 25.385], [8.285, 9.722, 21.222], [4.597, 1.004, 23.852], [3.216, 7.999, 25.324], [7.175, 6.251, 24.956], [5.712, 2.755, 23.563], [8.08, 2.756, 21.286], [5.704, 6.254, 23.57], [3.0, 9.848, 21.257], [3.186, 9.75, 23.368], [2.92, 6.291, 21.173], [10.726, 7.828, 19.846], [2.084, 10.577, 19.413], [1.928, 9.746, 24.948], [5.142, 2.422, 15.701], [8.438, 9.749, 23.369], [2.926, 2.753, 21.276], [0.774, 4.498, 25.382], [9.848, 0.998, 23.851], [7.178, 9.751, 24.95], [4.455, 9.698, 19.884], [7.071, 8.045, 21.523], [1.924, 6.246, 24.952], [6.978, 9.701, 19.548], [5.673, 0.899, 20.019], [1.728, 1.036, 21.604], [1.861, 9.59, 15.263], [2.484, 1.446, 18.192], [6.739, 4.473, 14.674], [3.619, 7.38, 15.2], [1.229, 4.212, 16.357], [6.399, 3.4, 16.258], [8.188, 6.53, 16.452], [9.614, 8.44, 14.973], [7.844, 2.448, 16.383], [1.547, 2.799, 19.704], [0.38, 4.53, 17.856], [1.799, 4.508, 21.517], [9.444, 5.013, 13.639], [7.047, 4.552, 21.48], [6.288, 9.661, 17.328], [0.675, 1.305, 17.865], [9.901, 0.531, 15.79], [2.516, 4.974, 15.162], [9.485, 2.756, 19.835], [5.878, 4.26, 17.747], [5.439, 0.42, 12.559], [3.258, 8.999, 16.09], [2.753, 8.428, 17.593], [3.248, 0.464, 16.98], [6.528, 2.75, 19.874], [9.695, 7.32, 16.307], [7.9, 9.611, 16.702]]}, "run_times": ["melt and quench of 2 cells with the learned potential PET-MAD, 64 runs (172 atoms): 2,215 to 5,011 s each on 4 vCPUs (AMD EPYC, Intel Xeon).", "r²SCAN relaxation, 128 runs (172 atoms): 112 to 2,247 s each on 16 vCPUs (AMD EPYC, Intel Xeon).", "HSE06 single point, 4 runs (172 atoms): 556 to 752 s each on 16 vCPUs (AMD EPYC, Intel Xeon)."]}